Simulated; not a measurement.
{"formula": "Ti3Ni4Sb4", "space_group": "I-42m", "property": "phonon spectrum", "method": {"name": "harmonic phonons by finite displacements in r²SCAN", "program": "The DFT code for the forces and phonopy 4.13 for the interpolation, with our own scripts for the force constants and sums", "known_error": "In our tests of r²SCAN on insulators without moments, the highest optical frequency at Γ, without any longitudinal shift, was typically 1.3% from the measured one (91 crystals) and the entropy at 298 K 1.2% (62), with nine in ten within about 6 and 4%, but one soft polar mode was 30% too low."}, "notes": ["The force constants are from frozen waves at 4 distinct wavevectors, on a superlattice that is at least 11 Å across.", "The LO–TO splitting is from Born charges and ε∞ found by perturbation theory with r²SCAN.", "The optical frequencies at Γ are without the shift of the longitudinal modes.", "The sums over the modes are given whether or not the crystal survives to each temperature, and leave out anharmonicity and thermal expansion.", "An instability between the calculated wavevectors could be missed, as could a weak one to a uniform strain.", "The Debye temperature is that of a Debye spectrum with the same mean frequency, and can lie far from the usual one, which rests on the sound waves.", "The dispersion's lines are in the reciprocal axes of the conventional cell, and run from Γ up to the wave that doubles the primitive cell. A point with * is interpolated, which is least sure for the lowest branches, and can make a real mode imaginary. At ζ = 0 the longitudinal modes have their shift for that direction.", "Wavevectors q are in the reciprocal axes of the conventional cell.", "The values leave out spin–orbit coupling."], "caution": "The crystal's structure or ground state is in some doubt; see the notes after the results.", "structure": {"cell": {"a": 5.878, "c": 11.621}, "sites": [["Ti", "2a", 0, 0, 0], ["Ti", "4d", 0, 0.5, 0.25], ["Ni", "8i", 0.236, 0.236, 0.1295], ["Sb", "4c", 0, 0.5, 0], ["Sb", "4e", 0, 0, 0.2641]], "relaxed_in": "r²SCAN", "starting_structure": "a calculated one from the Open Quantum Materials Database"}, "values": {"has_imaginary_modes": false, "highest_frequency_cm-1": 296, "optical_frequencies_at_gamma_cm-1": [111, 111, 118, 129, 129, 131, 131, 131, 149, 200, 200, 203, 203, 204, 212, 236, 237, 237, 240, 240, 252, 253, 255, 262, 262, 276, 276, 276, 282, 282], "highest_longitudinal_frequency_at_gamma_cm-1": 296, "frequencies_at_zone_boundary_cm-1": {"q = (0, 0, 1)": [73, 73, 87, 87, 109, 117, 119, 119, 125, 132, 132, 150, 194, 197, 199, 204, 204, 212, 212, 228, 239, 239, 243, 249, 263, 263, 276, 276, 278, 278, 278, 279, 285], "q = (1/2, 1/2, 0)": [75, 85, 109, 109, 113, 116, 121, 123, 127, 158, 164, 173, 184, 192, 199, 207, 207, 228, 230, 231, 232, 237, 240, 245, 250, 253, 254, 262, 269, 273, 282, 282, 287], "q = (1/2, 0, 1/2)": [75, 87, 91, 97, 108, 119, 125, 126, 133, 146, 146, 152, 192, 197, 201, 207, 208, 209, 216, 225, 237, 242, 243, 248, 256, 259, 266, 266, 267, 272, 283, 285, 291]}, "dispersion_cm-1": {"(ζ, 0, 0)": {"ζ = 0": [0, 0, 0, 111, 111, 118, 129, 129, 131, 131, 131, 149, 200, 200, 203, 204, 205, 212, 236, 237, 237, 240, 242, 252, 253, 255, 262, 273, 275, 276, 279, 282, 296], "ζ = 1/2*": [77, 80, 87, 107, 109, 118, 119, 126, 129, 144, 147, 161, 190, 195, 205, 206, 210, 210, 217, 221, 240, 241, 243, 248, 257, 261, 261, 263, 271, 277, 282, 287, 290], "ζ = 1": [73, 73, 87, 87, 109, 117, 119, 119, 125, 132, 132, 150, 194, 197, 199, 204, 204, 212, 212, 228, 239, 239, 243, 249, 263, 263, 276, 276, 278, 278, 278, 279, 285]}, "(ζ, ζ, 0)": {"ζ = 0": [0, 0, 0, 111, 111, 118, 129, 129, 131, 131, 131, 149, 200, 200, 203, 204, 205, 212, 236, 237, 237, 240, 242, 252, 253, 255, 262, 273, 275, 276, 279, 282, 296], "ζ = 1/4*": [58, 59, 95, 102, 104, 127, 128, 130, 133, 136, 143, 152, 197, 197, 201, 206, 207, 212, 231, 233, 234, 240, 243, 251, 253, 257, 258, 267, 268, 277, 281, 282, 292], "ζ = 1/2": [75, 85, 109, 109, 113, 116, 121, 123, 127, 158, 164, 173, 184, 192, 199, 207, 207, 228, 230, 231, 232, 237, 240, 245, 250, 253, 254, 262, 269, 273, 282, 282, 287]}, "(0, 0, ζ)": {"ζ = 0": [0, 0, 0, 111, 111, 118, 129, 129, 131, 131, 131, 149, 200, 200, 203, 203, 204, 214, 237, 237, 237, 240, 240, 252, 253, 262, 262, 264, 276, 276, 282, 282, 294], "ζ = 1/2*": [43, 43, 75, 104, 104, 114, 124, 124, 132, 132, 137, 140, 202, 202, 203, 204, 208, 208, 220, 226, 240, 240, 240, 251, 263, 263, 270, 272, 276, 276, 281, 281, 290], "ζ = 1": [73, 73, 87, 87, 109, 117, 119, 119, 125, 132, 132, 150, 194, 197, 199, 204, 204, 212, 212, 228, 239, 239, 243, 249, 263, 263, 276, 276, 278, 278, 278, 279, 285]}}, "density_of_states": {"bin_width_cm-1": 20, "percent_of_modes": [0, 0, 1, 4, 4, 9, 11, 6, 1, 5, 14, 8, 14, 13, 9]}, "mean_frequency_cm-1": 196, "mean_frequency_by_element_cm-1": {"Ti": 237, "Ni": 212, "Sb": 149}, "debye_temperature_of_the_mean_frequency_K": 376, "widest_gap_cm-1": 11, "branch_groups": [{"branches": 12, "range_cm-1": [0, 173], "kinetic_energy_percent": {"Sb": 74, "Ni": 18}}, {"branches": 21, "range_cm-1": [184, 296], "kinetic_energy_percent": {"Ni": 47, "Ti": 38, "Sb": 15}}], "zero_point_energy_meV_per_atom": 36.4, "vibrational_free_energy_meV_per_atom": {"50 K": 36, "100 K": 34, "200 K": 18, "298 K": -7, "600 K": -127, "1000 K": -346}, "vibrational_entropy_J_per_K_mol_atoms": {"50 K": 2.0, "100 K": 8.2, "200 K": 20.4, "298 K": 29.2, "600 K": 45.9, "1000 K": 58.5}, "isochoric_heat_capacity_J_per_K_mol_atoms": {"50 K": 4.9, "100 K": 13.6, "200 K": 20.9, "298 K": 23.0, "600 K": 24.4, "1000 K": 24.8}, "isochoric_specific_heat_at_298_K_J_per_g_K": 0.292, "mean_on_site_force_constant_N_per_m": {"Ti": 166, "Ni": 166, "Sb": 185}, "rms_displacement_along_one_axis_at_298_K_Å": {"Ti": 0.067, "Ni": 0.069, "Sb": 0.068}, "rms_displacement_along_one_axis_at_0_K_Å": {"Ti": 0.041, "Ni": 0.039, "Sb": 0.033}, "rms_displacement_by_axis_at_298_K_Å": {"Ti": {"c": 0.067, "perpendicular to c": 0.066}, "Ni": {"c": 0.07, "perpendicular to c": 0.069}, "Sb": {"c": 0.068, "perpendicular to c": 0.068}}}, "ground_state": {"method": "r²SCAN", "program": "dft", "energy_above_hull_meV_per_atom": 0, "magnetic_order": "none"}, "notes_on_the_results": {"notes": ["The zone's boundary is listed only where a wave doubles the cell. The softest mode there has 63% of its kinetic energy on Sb, 24% on Ni and 14% on Ti, and moves the atoms mostly perpendicular to c.", "The remaining notes are on the crystal's structure and ground state.", "Without spin–orbit coupling, a narrow gap in r²SCAN of a compound of Sb, Te, Hg or Tl can be too wide as well as too narrow."]}, "run_times": {"this_property": ["r²SCAN single point (11 atoms, 256 k-points): 31 s on 4 vCPUs (AMD EPYC).", "r²SCAN single point, 45 runs: from 23 s (11 atoms, 256 k-points) to 80 s (22 atoms, 128 k-points) on 16 vCPUs (AMD EPYC), summing to 39 min.", "r²SCAN DFPT permittivity and Born charges with their ground state (11 atoms, 147 k-points, further k-points of its own for the field's response): 20 s on 16 vCPUs (AMD EPYC).", "phonopy, phonon spectrum and thermal properties from given force constants (11 atoms): 4 s on 4 vCPUs (AMD EPYC).", "phonopy, phonon density of states from given force constants (11 atoms): 3 s on 4 vCPUs (AMD EPYC).", "phonopy, phonon dispersion from given force constants (11 atoms): 2 s on 4 vCPUs (AMD EPYC).", "Together these used 10 vCPU-hours."]}}